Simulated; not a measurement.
{"formula": "Sr2CaO3", "space_group": "Fddd", "property": "elastic stiffness", "method": {"name": "r²SCAN, from the stresses under strains of about 1% with the atoms relaxed, at 0 K", "program": "dft", "known_error": "In our tests of r²SCAN on semiconductors and insulators without moments, the bulk modulus was typically 6% from the measured one (167 crystals), and the shear modulus 4%, mostly too high (57)."}, "notes": ["The constants are the independent ones, in Voigt's notation, with x along a and y in the plane of a and b.", "The first three moduli are a polycrystal's, as Hill's means of Reuss's and Voigt's bounds, and they give the sound speeds and the Debye temperature. The hydrostatic bulk modulus is a single crystal's, in the limit of zero pressure. The minimum conductivity is Cahill's estimate of what vibrations alone would carry in the same solid fully disordered, at high temperature, and isn't the crystal's.", "An elastically stable crystal can still have unstable vibrations.", "The remaining notes are on the crystal's structure and ground state.", "The gap in r²SCAN is typically 20 to 30% too narrow, by our tests."], "structure": {"origin_choice": 2, "cell": {"a": 7.134, "b": 10.085, "c": 21.387}, "sites": [["Sr", "16g", 0.125, 0.125, 0.041], ["Sr", "16g", 0.125, 0.125, 0.3761], ["Ca", "16g", 0.125, 0.125, 0.5419], ["O", "16e", 0.386, 0.125, 0.125], ["O", "32h", 0.1197, 0.3693, 0.7109]], "relaxed_in": "r²SCAN", "starting_structure": "a calculated one from the Alexandria database"}, "values": {"bulk_modulus_GPa": 99.4, "shear_modulus_GPa": 64.6, "young_modulus_GPa": 159, "poisson_ratio": 0.23, "elastically_stable": true, "elastic_constants_GPa": {"C11": 185, "C12": 52.0, "C13": 61.3, "C22": 195, "C23": 53.2, "C33": 182, "C44": 60.6, "C55": 69.9, "C66": 61.5}, "density_g_per_cm3": 4.55, "hydrostatic_bulk_modulus_GPa": 99.4, "bulk_modulus_bounds_GPa": [99.4, 99.4], "shear_modulus_bounds_GPa": [64.4, 64.7], "universal_anisotropy_index": 0.02, "bulk_over_shear_modulus": 1.54, "young_moduli_along_x_y_z_GPa": [158, 172, 155], "linear_compressibilities_along_x_y_z_per_TPa": [3.35, 3.31, 3.39], "longitudinal_sound_speed_km_per_s": 6.39, "transverse_sound_speed_km_per_s": 3.77, "mean_sound_speed_km_per_s": 4.18, "debye_temperature_K": 493, "minimum_lattice_thermal_conductivity_W_per_m_K": 1.2}, "ground_state": {"method": "r²SCAN", "program": "dft", "energy_above_hull_meV_per_atom": 26, "magnetic_order": "none"}, "run_times": {"this_property": ["r²SCAN relaxation in a fixed cell for the elastic constants, 6 runs (24 atoms, 48 k-points, 3 steps): 13 to 25 s each on 16 vCPUs (AMD EPYC), summing to 1.7 min."]}}